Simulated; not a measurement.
{"formula": "RbMgF3", "space_group": "P6_3/mmc", "property": "point defect", "of": {"defect": "Sr on Rb's site", "site": ["Rb", "2b", 0, 0, 0.25]}, "method": {"name": "HSE06 supercell at one k-point, with the atoms held where r²SCAN left them after a search in PBEsol, and corrected for its size", "program": "VASP 6.6.1, with our DFT code for the band gap and the permittivities, and pydefect 0.10.1 for the correction"}, "notes": ["Charges from +1 to −1 were calculated, in a supercell of 90 atoms whose images lie 10.1 Å apart. There, at one mean-value k-point, away from Γ, VASP relaxed twelve defect structures with PBEsol, and then, with r²SCAN, the best at each charge that the defect held. A relaxation stops, often at its first step in the second functional, once it is predicted to gain under 4 meV more in the first or 8 meV in the second, and that gain is counted. One that runs out of steps may have up to 50 meV left. The size correction (after Kumagai and Oba) uses a static permittivity of 5.6 to 6.0 by axis. Of two sites it is on the one that is lowest at a charge of +1, by 0.14 eV in PBEsol. Its other charges were started only there, and on another site its levels may differ.", "Only the nearest neighbours are listed, so longer bonds may be left out.", "The remaining notes are on the crystal's structure and ground state.", "The gap of a halide in r²SCAN is typically 25 to 35% too narrow, by our tests."], "caution": "Some of these results are doubtful; see the notes after them.", "structure": {"cell": {"a": 5.827, "c": 14.191}, "sites": [["Rb", "2b", 0, 0, 0.25], ["Rb", "4f", "1/3", "2/3", 0.0977], ["Mg", "2a", 0, 0, 0], ["Mg", "4f", "1/3", "2/3", 0.6528], ["F", "6h", 0.5202, 0.0404, 0.25], ["F", "12k", 0.1659, 0.3318, 0.5797]], "relaxed_in": "r²SCAN", "starting_structure": "a calculated one from the Materials Project"}, "values": {"host_band_gap_eV": 9.3, "stable_charges": [1, 0], "further_charges_may_be_stable": true, "transition_levels": [{"charges": "+1/0", "above_valence_band_eV": null, "below_conduction_band_eV": null}]}, "ground_state": {"method": "r²SCAN", "program": "our DFT code", "energy_above_hull_meV_per_atom": 0, "magnetic_order": "none"}, "notes_on_the_results": {"notes": ["VASP then ran HSE06 on two of the defect's structures and on the perfect cell, with the atoms held. Those are the states that were stable in r²SCAN or might become so, and the hybrid hasn't tested any other charge. The valence-band top is the perfect cell's highest level, moved by r²SCAN's step from its k-point to the true top, and the gap of 9.3 eV is HSE06's by our DFT code.", "As the Fermi level rises through the gap, the defect's charge goes from +1 to 0. (+1/0) isn't settled: at a charge of 0, the study in r²SCAN, with self-interaction taken out, traps its electron, and the hybrid binds it less than that study does, and by under 0.6 eV if at all, on a structure from that study. It isn't known whether the defect can turn negative.", "Counting from the valence-band top, the study from r²SCAN's energies, in the same gap, has (+1/0) at 8.77 eV. That study's energy at a charge of 0 isn't plain r²SCAN's, whose self-interaction tends to spread a carrier. The trapped electron's energy is taken from its orbital, as calculated in the same structure without that carrier. Not all of that study's levels are settled.", "At a charge of +1, it has 12 F at 2.75 to 2.79 Å and 2 Mg at 3.55 Å, where Rb had 12 F at 2.93 Å and 2 Mg at 3.55 Å.", "With self-interaction taken out, the study in r²SCAN traps an electron 0.53 eV from the conduction-band bottom, at a charge of 0. Methods can differ by half an eV or more on such a carrier, even on one structure.", "At a charge of −1 the extra electrons spread widely from each of the search's usual starting structures that settled in PBEsol, whose conduction band lies too low. So four distorted starting structures were relaxed again at a k-point where that band lies 0.90 eV higher. The lowest structure that kept those electrons localised was relaxed in r²SCAN at the usual k-point, and kept them there too.", "These further numbers aren't settled. A state at a charge of 0 isn't counted, since a carrier is bound less than in r²SCAN with its self-interaction taken out. If it is counted, then by HSE06's own states, at +1 and 0, (+1/0) lies 0.17 eV inside the conduction band.", "No starting structure put a second electron into the first one's distortion, so a state with two may lie lower than any here, which would deepen its level or add one.", "HSE06 often makes so wide a gap too narrow, by a few tenths of an eV or, in the widest, by over 2 eV, so levels may lie further from one edge or both than is given, and one just inside the true gap may be missed.", "Another form of this crystal is 4 meV per atom lower, so this one may be unstable to a distortion that this supercell can't hold."], "on_the_method": {"known_error": "Twenty donors' levels were 0.13 eV from measured ones on average, but the eight deeper than 0.1 eV were 0.3 off and the worst 1.2."}}, "run_times": {"this_property": ["Our DFT code, r²SCAN single point (30 atoms, 32 k-points): 17 s on 4 vCPUs (AMD EPYC).", "Our DFT code, HSE06 single point (30 atoms, 32 k-points): 97 s on 16 vCPUs (AMD EPYC).", "Our DFT code, r²SCAN single point with band energies (30 atoms, 50 k-points, bands at 4 k-points): 20 s on 4 vCPUs (AMD EPYC).", "Our DFT code, r²SCAN DFPT Γ-point phonons, permittivity and Born charges with their ground state (30 atoms, 32 k-points, further k-points of its own for the field's response): 47 s on 16 vCPUs (AMD EPYC).", "pydefect, finite-size charge corrections, 17 runs: 2 to 5 s each on 4 vCPUs, summing to 48 s.", "Its runs, timed or not, include those on the perfect crystal, and the semilocal search for the defect's structures."]}}